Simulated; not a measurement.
{"formula": "Ba2OS", "space_group": "Pmn2_1", "property": "band gap", "method": {"name": "HSE06, without phonons or spin–orbit coupling, but for the values that name the coupling", "program": "dft", "known_error": "In our tests on 150 semiconductors to which it gave 1 to 4 eV, HSE06 missed the measured gap by 0.3 eV on average, and was up to about 1 eV too narrow in ionic ones."}, "structure": {"cell": {"a": 4.083, "b": 8.37, "c": 6.304}, "sites": [["Ba", "2a", 0, 0.0867, 0], ["Ba", "2a", 0, 0.6505, 0.0547], ["O", "2a", 0, 0.1193, 0.5964], ["S", "2a", 0, 0.6364, 0.5616]], "relaxed_in": "r²SCAN+rVV10", "starting_structure": "a calculated one from the Open Quantum Materials Database"}, "values": {"band_gap_eV": 3.26, "gap_type": "direct", "valence_top_at": "Γ", "conduction_bottom_at": "Γ", "least_direct_gap_eV": 3.26, "band_gap_with_spin_orbit_eV": 3.24}, "ground_state": {"method": "r²SCAN+rVV10", "program": "dft", "energy_above_hull_meV_per_atom": 78, "band_gap_eV": 2.55, "magnetic_order": "none"}, "notes_on_the_results": {"notes": ["The gap with spin–orbit coupling is HSE06's, less the 0.02 eV that the coupling takes from the gap in r²SCAN on this structure."]}, "run_times": {"this_property": ["HSE06 single point with band energies (8 atoms, 54 k-points, bands at 6 k-points): 19 s on 16 vCPUs (AMD EPYC).", "r²SCAN single point, 2 runs (8 atoms): 11 s (54 k-points) and 18 s (200 k-points) on 4 vCPUs (AMD EPYC).", "r²SCAN single point with band energies, 2 runs (8 atoms, 54 k-points): 7 s (bands at 4 k-points) and 27 s (bands at 84 k-points) on 4 vCPUs (AMD EPYC).", "r²SCAN+SOC single point with band energies (8 atoms, 54 k-points, with a search for the band edges over many further k-points): 28 s on 16 vCPUs (AMD EPYC).", "Together these used 17 vCPU-minutes.", "Of these, the runs added for a study of the band edges with spin–orbit coupling (methods run: r²SCAN, r²SCAN+SOC) used 12 vCPU-minutes.", "A calculation may also rest on runs that weren't added for it."]}}